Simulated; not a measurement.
{"fragment": "SiHCl3", "formula": "SiHCl3", "covered_by": "Cl*, 10 in the cell, or 9.0 a nm²", "face": "CoSi₂(111)", "about": "Part of a network of reactions for the thermal atomic layer deposition of CoSi2 on itself. The slab was cut from the crystal at rev-vdW-DF2's lattice (a = 5.349 Å), and is 10.7 Å thick, with its lowest 50% of atoms held and Si outermost. In rev-vdW-DF2 it had the lowest surface energy of 18 endings of 9 low-index faces that aren't polar, each in its smallest cell, at chemical potentials midway between those of the film's equilibria with its two neighbouring solids. In rev-vdW-DF2's tests of this slab with Cl, CO and an adatom, a finer k-mesh than the energies' moved an energy of adsorption by up to 0.02 eV (1.6%), a wider cell (where the site was the same) by 0.01 eV (1.2%), and more held layers by 0.09 eV (7.5%), where the percentages are of those energies' mean size.", "method": "Plane-wave PAW DFT in our DFT code. rev-vdW-DF2 made the structures and vibrations, from starts that learned potentials proposed, and r²SCAN+rVV10, optB88-vdW and RPBE are single points on those structures. optB88-vdW is close kin to rev-vdW-DF2, so their agreement shows little. RPBE has no dispersion, so it binds large fragments too weakly, to the slab and to each other. A star marks what is adsorbed. Energies are electronic, with no zero-point energy unless they say so. PET-MAD ran with D3 dispersion. The slab is Co36Si72, with its lowest 54 atoms held, in a cell of 1.12 nm² by 30 Å, with a dipole correction. Its k-mesh is 2×2 shifted for structures and 3×3 shifted for energies, which are extrapolated from a Gaussian smearing of 0.2 eV. Each energy had a search for lower electronic states. rev-vdW-DF2's also tested for a magnet, and the other methods have spin only where it found one. In a bond or a structure the slab's atoms are marked (s) and the layer's (l), and z is from the slab's highest atom under the layer alone. Atoms count as bonded within 1.22 times the sum of their covalent radii plus 0.1 Å, and hollows of different stacking aren't told apart. Wavenumbers are with the slab held still, so by the reduced mass the stretch of a bond to one of its atoms is too low, by up to about half where that atom is much the lighter. The layer is held still too, so the stretch of a heavy atom's bond to one of its light atoms can be several times too low. The layer's copies are spectators, and whatever the equation names is added to them. Every structure has that same count, which stay whole on the slab but are arranged anew, and its energy is taken against the layer alone, as its own search arranged it, which needn't be the lowest way. What is added can squeeze the spectators into the rest of a small cell, which can cost more than on a wide face at this coverage. Only a metal atom that is added, bare or in a complex, may bond to spectators, and not if one of its ligands is their like. Any other bond to one counts as another species, and so as another step. Whether such a layer would form, or last at a process's temperature, isn't tested here.", "the_layer_alone_in_rev-vdW-DF2": {"copies_by_their_bonds": {"Cl to 1 Si": 9, "Cl to 1 Co and 1 Si": 1}, "it_rebuilds_the_face": "It moves atoms of the slab by up to about 1.5 Å."}, "known_errors": ["Against 9 binding energies of H, O and small molecules on Ru, Rh and Ir, derived from measurements, the mean absolute error was 0.33 eV (29% of the mean size) in rev-vdW-DF2, 0.49 (43%) in r²SCAN+rVV10, 0.33 (29%) in optB88-vdW and 0.29 (25%) in RPBE. In rev-vdW-DF2, all of them were too strong. RPBE's error is mostly that of NH₃ and two alkanes, which it binds too weakly or not at all. In rev-vdW-DF2, 7 differences between them of over 0.2 eV (0.61 on average) were 25% off, and 100% had the right sign. So rev-vdW-DF2 missed our pass mark (0.2 eV and 25%, with differences under 50% off and 85% right in sign). Trends between faces are barely tested. No measured case had a halogen, a precursor or a large ligand, or was on Mo or a compound.", "That check is of clean faces. Among spectators only two values were checked, water's binding among O on Ru and CO's barrier to burning among O on Rh (with 0.44 of a layer, against the measured 0.5), and the mean absolute error was 0.18 eV (20% of the mean size) in rev-vdW-DF2, 0.33 (37%) in r²SCAN+rVV10, 0.18 (21%) in optB88-vdW and 0.27 (30%) in RPBE. These are too few for a pass.", "A lower arrangement may exist. A fragment that is no step's reactant has seldom had such a start.", "Of 161 random states and tops on covered faces, a search twice as long from another seed found one lower by over 0.1 eV for 29 (18%), by 1.12 eV at most, and only a higher one for 25. It found one for 1 of the 2 that had none.", "In 14 random cases with no spin in the narrower cells, VASP's r²SCAN+rVV10 gave the saddles' heights over their two ends within 0.008 eV of this program's on average (1.0% of their mean size), and 0.04 eV at worst."], "search": "The learned potential PET-MAD relaxed 56 starts, and then 48 changes to the lowest. The starts brought the free molecule down onto the layer or into a hole in it, or took its poses from the clean face, so a lower form may lie behind a barrier. Another learned potential relaxed the lowest again. DFT relaxed 5 of the proposed structures.", "reaction": "SiHCl3(g) → SiHCl3*", "its_energy_eV": {"covered": {"rev-vdW-DF2": -0.29, "r²SCAN+rVV10": -0.32, "optB88-vdW": -0.43, "RPBE": 0.15, "range": "0.58 eV, 195% of their mean size (0.14 eV without RPBE)", "signs": "differ, but only by RPBE's"}, "clean": {"rev-vdW-DF2": -0.39, "r²SCAN+rVV10": -0.41, "optB88-vdW": -0.5, "RPBE": 0.22}}, "rise_from_the_clean_face_eV": {"rev-vdW-DF2": 0.1, "r²SCAN+rVV10": 0.09, "optB88-vdW": 0.07, "RPBE": -0.07, "range": "0.17 eV, of values near zero (0.03 eV without RPBE)", "signs": "differ, but only by RPBE's"}, "in_rev-vdW-DF2": {"bonded": "it lies clear of the slab", "bonded_on_the_clean_face": "no bond to the slab", "bonds_to_the_slab_Å": "none, and the nearest contact is 5.54 Å", "own_bonds_Å": {"Cl1–Si2": 2.04, "Si2–H3": 1.48, "Si2–Cl4": 2.04, "Si2–Cl5": 2.04}, "bader_charge_e": 0.01, "bader_charges_e": {"Cl1": -0.73, "Si2": 2.81, "H3": -0.62, "Cl4": -0.73, "Cl5": -0.73}, "work_function_eV": {"the_layer_alone": 5.88, "with_it": 5.63}, "wavenumbers_cm-1": "14 15 21 38 40 41 164 165 237 469 566 567 770 772 2234", "to_the_nearest_spectators_Å": ["Cl1–Cl(l) 3.72", "Cl1–Cl(l) 3.73", "Cl4–Cl(l) 3.73"], "structure_Å": "Cl1 0.00 0.00 4.58; Si2 1.67 -0.96 5.27; H3 1.67 -0.94 6.75; Cl4 1.67 -2.89 4.62; Cl5 3.34 0.00 4.58; Cl(l) 1.66 1.18 1.47; Cl(l) -0.27 -2.12 1.51; Cl(l) 3.58 -2.12 1.51"}, "notes_on_the_results": {"doubts": ["SiHCl3*, with the layer, moves an atom of the slab by about 1.47 Å, so it doesn't simply lie on the face as that was cut."]}, "run_times": ["a search for a fragment's layers with the learned potential PET-MAD (126 atoms): 2,509 s on 16 vCPUs (AMD EPYC).", "anneals by molecular dynamics, and relaxations with a learned potential, and not DFT (118 atoms): 99 s on one shared H100.", "relaxations with a learned potential, and not DFT, 2 runs (118 to 123 atoms): 2 s each on one shared H100.", "rev-vdW-DF2 relaxation of a slab in our DFT code, 9 runs (118 to 123 atoms): 76 to 434 s each on 16 vCPUs (AMD EPYC).", "rev-vdW-DF2 single point on a slab in our DFT code, with a search for lower electronic states, 4 runs (118 to 123 atoms): 38 to 519 s each on 16 vCPUs (AMD EPYC).", "a search for a fragment's poses with the learned potential PET-MAD (113 atoms): 475 s on 16 vCPUs (AMD EPYC).", "a search for a fragment's poses among spectators with the learned potential PET-MAD (123 atoms): 527 s on 16 vCPUs (AMD EPYC).", "r²SCAN+rVV10 single point on a slab in our DFT code, with a search for lower electronic states, 2 runs (118 to 123 atoms): 235 to 253 s each on 16 vCPUs (AMD EPYC).", "optB88-vdW single point on a slab in our DFT code, with a search for lower electronic states, 2 runs (118 to 123 atoms): 89 to 92 s each on 16 vCPUs (AMD EPYC).", "RPBE single point on a slab in our DFT code, with a search for lower electronic states, 2 runs (118 to 123 atoms): 58 to 76 s each on 16 vCPUs (AMD EPYC).", "rev-vdW-DF2 force constants of an adsorbate by finite differences in our DFT code (123 atoms): 828 s on 16 vCPUs (AMD EPYC)."]}